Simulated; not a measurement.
{"formula": "GeO2", "space_group": "P3_121", "property": "a dopant's or impurity's charge states, levels and formation energy", "of": {"defect": "Se on O's site"}, "series": ["Guests on O's site in GeO2 (P3_121)", "Se on O's site in different crystals"], "results": {"r²SCAN": {"method": {"name": "r²SCAN supercell at one k-point, searched from several starting structures in PBEsol, with more supplied afterwards, corrected for its size, and set against HSE06's band edges, with the energies of the states that are stable or nearly so from a larger supercell of 162 atoms", "program": "VASP 6.6.1 for the supercells and the alignment of the band edges, and our DFT code for the host's permittivities, gap in HSE06 and competing phases, with our own scripts for the search, the relaxations and the size correction", "known_error": "As it's run here, against 16 measured levels of s and p elements on a site (12 in Si or Ge), this method was 0.09 eV off on average, or 7% of the gap (34% at worst), where guessing mid-gap is 31% off. That passed our mark. It gave no value for 2 more. The tests of the method as it's run here weren't blind: the calculation, and our rules for which values count, were refined after results on those cases had been seen, though nothing was fitted to them. Formation energies were checked only for 8 interstitial 3d metals in Si, and were 0.43 eV (16%) from measured ones on average, and mostly too low.", "formation_energies": "They are VASP's, all lowered by 0.06 eV, which is our DFT code's difference from it on single points at a charge of 0, each with its own elements. That is because VASP's PAW files here are lighter."}, "values": {"host_band_gap_in_HSE06_eV": 5.49, "stable_charges": [4, 3, 2, 1, 0], "further_charges_may_be_stable": true, "transition_levels": [{"charges": "+4/+3", "above_valence_band_eV": 1.26, "below_conduction_band_eV": 4.22}, {"charges": "+3/+2", "above_valence_band_eV": 1.35, "below_conduction_band_eV": 4.13}, {"charges": "+2/+1", "above_valence_band_eV": 1.42, "below_conduction_band_eV": 4.07}, {"charges": "+1/0", "above_valence_band_eV": 2.16, "below_conduction_band_eV": 3.32}], "formation_energy_with_fermi_level_at_valence_band_top_eV": {"+4": -5.02, "+3": -3.76, "+2": -2.4, "+1": -0.99, "0": 1.18}, "formation_energy_with_fermi_level_in_mid_gap_eV": 1.18, "growth_for_these_energies": {"favours_the_defect": "most", "chemical_potentials_from_elements_at_0_K_eV": {"Se": -0.47, "O": -2.64}, "in_equilibrium_with": ["solid GeSe₂ from the Materials Project"]}, "unpaired_electrons": {"+4": 0, "+3": 1, "+2": 0, "+1": 1, "0": 0}, "capture_of_a_carrier": {"charge_before": 1, "captures": "electron", "zero_phonon_line_eV": 3.32, "relaxation_energy_eV": 0.86, "mean_phonon_energy_meV": 58, "huang_rhys_factor": 14.8, "classical_barrier_to_nonradiative_capture_eV": 1.76, "emission_peak_if_radiative_eV": 2.46, "emission_width_at_300_K_eV": 0.59}}, "bader_charges": {"method": "Bader's partition of r²SCAN's density in our DFT code, on VASP's structures and spins, in units of e. They are usually much smaller than formal charges.", "by_the_cell's_charge": {"+4": {"guest": 1.08, "atom_that_it_replaces": -1.27, "nearest_neighbours": [{"element": "O", "count": 2, "mean_charge": -1.13, "in_the_perfect_crystal": -1.27}]}, "+3": {"guest": 0.95, "atom_that_it_replaces": -1.27, "nearest_neighbours": [{"element": "O", "count": 1, "mean_charge": -1.07, "in_the_perfect_crystal": -1.27}]}, "+2": {"guest": 0.24, "atom_that_it_replaces": -1.27, "nearest_neighbours": [{"element": "O", "count": 1, "mean_charge": -1.15, "in_the_perfect_crystal": -1.27}]}, "+1": {"guest": -0.13, "atom_that_it_replaces": -1.27, "nearest_neighbours": [{"element": "Ge", "count": 2, "mean_charge": 2.24, "in_the_perfect_crystal": 2.53}]}, "0": {"guest": -0.55, "atom_that_it_replaces": -1.27, "nearest_neighbours": [{"element": "Ge", "count": 2, "mean_charge": 2.19, "in_the_perfect_crystal": 2.53}]}}}, "second_code": {"method": "Our DFT code repeated the stable states in r²SCAN as single points on VASP's structures and spins, with its own PAW files and its own energies of the elements. It then searched each for a lower electronic state, with the spin free and the atoms held. The structures, the band edges, any change in a larger supercell and any hydrogen-like estimate are taken from the first calculation, so those aren't checked.", "levels_above_valence_band": {"(+4/+3)": {"VASP_eV": 1.26, "dft_eV": 1.24, "difference_as_percent_of_the_gap": -0.4}, "(+3/+2)": {"VASP_eV": 1.35, "dft_eV": 1.37, "difference_as_percent_of_the_gap": 0.4}, "(+2/+1)": {"VASP_eV": 1.42, "dft_eV": 1.35, "difference_as_percent_of_the_gap": -1.1}, "(+1/0)": {"VASP_eV": 2.16, "dft_eV": 2.16, "difference_as_percent_of_the_gap": 0.0}}, "formation_energy_from_the_elements_in_mid_gap": {"VASP_eV": 3.4, "dft_eV": 3.34, "difference_as_percent": -1.9}, "search_by_charge": {"+4": "It found no state more than 0.05 eV lower.", "+3": "It found no state more than 0.05 eV lower.", "+2": "It found no state more than 0.05 eV lower.", "+1": "It found no state more than 0.05 eV lower.", "0": "It found no state more than 0.05 eV lower."}}, "g0w0": {"method": "Our DFT code ran G₀W₀ from r²SCAN, without spin–orbit coupling, on the host's own cell, with a k-mesh of 3×3×3, and on the defect's closed shells, with the supercell's 72 sites and one k-point. A closed shell's quasiparticle gives the level with the atoms held, and our own code corrects that for the cell's size, taking its charge as a point. VASP's energy of the relaxation that follows is added where an electron leaves, and subtracted where one arrives. A level that takes several electrons at once is the mean of its steps. These levels weren't converged in the cell's size or checked against measurements, and a d or f level can depend strongly on the functional from which G₀W₀ starts.", "host's_gap_eV": 6.73, "levels": {"(+3/+2)": {"r²SCAN's_level_as_percent_of_HSE06's_gap": 25, "G₀W₀'s_level_above_its_valence_band_eV": 1.83, "as_percent_of_its_gap": 27, "steps": [{"from_charge": 2, "to_charge": 3, "G₀W₀'s_level_with_the_atoms_held_eV": 0.7, "change_in_a_larger_supercell_eV": -0.35}]}, "(+2/+1)": {"r²SCAN's_level_as_percent_of_HSE06's_gap": 26, "G₀W₀'s_level_above_its_valence_band_eV": 2.21, "as_percent_of_its_gap": 33, "steps": [{"from_charge": 2, "to_charge": 1, "G₀W₀'s_level_with_the_atoms_held_eV": 5.12, "r²SCAN's_relaxation_energy_eV": 2.72, "change_in_a_larger_supercell_eV": -0.19}]}, "(+1/0)": {"r²SCAN's_level_as_percent_of_HSE06's_gap": 39, "G₀W₀'s_level_above_its_valence_band_eV": 2.74, "as_percent_of_its_gap": 41, "steps": [{"from_charge": 0, "to_charge": 1, "G₀W₀'s_level_with_the_atoms_held_eV": 1.99, "r²SCAN's_relaxation_energy_eV": 0.79, "change_in_a_larger_supercell_eV": -0.04}]}}}}, "HSE06": {"method": {"name": "HSE06 supercell at one k-point, with the atoms relaxed from where r²SCAN left them after a search in PBEsol, and from the structures that were supplied afterwards, and corrected for its size, with r²SCAN's changes of energy in a larger supercell of 162 atoms", "program": "Our DFT code, after the semilocal runs in VASP 6.6.1, with our own scripts for the search, the relaxations and the size correction", "known_error": "As it's run here, against 18 measured levels of s and p elements on a site (13 in Si or Ge), this method was 0.08 eV off on average, or 9% of the gap (36% at worst), and mostly too high, where guessing mid-gap is 32% off. That passed our mark. The tests of the method as it's run here weren't blind: the calculation, and our rules for which values count, were refined after results on those cases had been seen, though nothing was fitted to them."}, "values": {"host_band_gap_eV": 5.59, "stable_charges": [4, 2, 1, 0], "further_charges_may_be_stable": true, "transition_levels": [{"charges": "+4/+2", "above_valence_band_eV": 1.36, "below_conduction_band_eV": 4.23}, {"charges": "+2/+1", "above_valence_band_eV": 1.56, "below_conduction_band_eV": 4.02}, {"charges": "+1/0", "above_valence_band_eV": 2.09, "below_conduction_band_eV": 3.5}], "capture_of_a_carrier": {"charge_before": 1, "captures": "electron", "zero_phonon_line_eV": 3.5, "relaxation_energy_eV": 0.92, "mean_phonon_energy_meV": 61, "huang_rhys_factor": 15.0, "classical_barrier_to_nonradiative_capture_eV": 1.81, "emission_peak_if_radiative_eV": 2.58, "emission_width_at_300_K_eV": 0.61}}}, "DD-RSH-CAM": {"method": {"name": "DD-RSH-CAM supercell at one k-point, with the atoms relaxed from where r²SCAN left them after a search in PBEsol, and from the structures that were supplied afterwards, and corrected for its size, with r²SCAN's changes of energy in a larger supercell of 162 atoms", "program": "Our DFT code, after the semilocal runs in VASP 6.6.1, with our own scripts for the search, the relaxations and the size correction", "known_error": "As it's run here, against 16 measured levels of s and p elements on a site (13 in Si or Ge), this method was 0.10 eV off on average, or 10% of the gap (42% at worst), and mostly too high, where guessing mid-gap is 31% off. That passed our mark. It gave no value for 2 more. The tests of the method as it's run here weren't blind: the calculation, and our rules for which values count, were refined after results on those cases had been seen, though nothing was fitted to them."}, "values": {"host_band_gap_eV": 8.38, "stable_charges": [4, 2, 1, 0], "further_charges_may_be_stable": true, "transition_levels": [{"charges": "+4/+2", "above_valence_band_eV": 3.03, "below_conduction_band_eV": 5.35}, {"charges": "+2/+1", "above_valence_band_eV": 3.12, "below_conduction_band_eV": 5.25}, {"charges": "+1/0", "above_valence_band_eV": 3.65, "below_conduction_band_eV": 4.73}], "capture_of_a_carrier": {"charge_before": 1, "captures": "electron", "zero_phonon_line_eV": 4.73, "relaxation_energy_eV": 1.03, "mean_phonon_energy_meV": 64, "huang_rhys_factor": 16.0, "classical_barrier_to_nonradiative_capture_eV": 3.34, "emission_peak_if_radiative_eV": 3.7, "emission_width_at_300_K_eV": 0.66}}}}, "formation_energy_from_the_elements_in_mid_gap": {"about": "The guest comes from its element at 0 K, and any atom that it replaces returns to its own, so no compound limits their chemical potentials. The Fermi level is in the middle of HSE06's gap, and each method has its own lowest charge there. The elements have r²SCAN's structures and magnetic orders in each method, but for weak moments and moves worth under 0.05 eV, and any change that r²SCAN found in a larger supercell is added in each. Unless it's noted otherwise, the r²SCAN and rev-vdW-DF2 values are VASP's, shifted by our DFT code's difference from it on single points in r²SCAN. The HSE06 value comes from the same code and supercells as its levels, with no dispersion forces. The rev-vdW-DF2 value comes from single points in VASP on r²SCAN's structures and spins, at each charge within 0.5 eV of the lowest in r²SCAN. HSE06's and rev-vdW-DF2's formation energies haven't been checked against measurements.", "r²SCAN": {"program": "VASP, shifted towards our DFT code", "charge": 0, "energy_eV": 3.34}, "HSE06": {"program": "our DFT code", "charge": 0, "energy_eV": 3.39, "by_charge_with_fermi_level_at_valence_band_top_eV": {"+4": -2.97, "+2": -0.26, "+1": 1.3, "0": 3.39}}, "rev-vdW-DF2": {"program": "VASP, shifted towards our DFT code", "charge": 0, "energy_eV": 3.21}, "agreement": {"on_the_sign": "they agree", "spread_eV": 0.18, "spread_as_percent_of_the_mean_size": 5}}, "explaining_quantities": {"about": "These are for the first supercell, and the charges that came out stable, except those whose energy is only an estimate. Each functional relaxes from the last one's structure, and stops once it's predicted to gain under 8 meV more (16 in r²SCAN, after its first step), so distances may be a few hundredths of an Å off its own minimum, or still the last one's. One k-point can split bonds that should be equal, by as much as 6% for a soft centre in a narrow gap, and so a splitting of that size doesn't show a real distortion. A guest's move off its site may be false too. Orbitals are Kohn–Sham ones at the supercell's one k-point, which misses the band edges, and count from that functional's own valence-band top with no correction for the cell's charge, so they aren't transition levels. The nearest atoms needn't all be bonded.", "host_band_edges_on_r²SCAN's_structure_with_the_mean_potentials_aligned": {"r²SCAN": {"valence_band_top_eV": 0.0, "conduction_band_bottom_eV": 4.24}, "HSE06": {"valence_band_top_eV": -0.88, "conduction_band_bottom_eV": 4.61}}, "host_static_permittivity_in_r²SCAN_principal_values": [5.9, 5.9, 6.0], "r²SCAN": {"moments_and_shares": "within VASP's atomic spheres", "nearest_atoms_of_the_replaced_atom_Å": {"Ge": [1.76]}, "by_charge": {"+4": {"nearest_atoms_Å": {"O": [1.96]}, "guest_off_its_site_Å": 2.29, "largest_move_of_a_host_atom_Å": 1.4, "the_cell's_moment_μB": 0, "highest_filled_orbital": {"eV": 2.44, "percent_on_the_guest": 67}, "lowest_empty_orbital": {"eV": 4.21, "percent_on_the_guest": 3}}, "+3": {"nearest_atoms_Å": {"Ge": [2.46]}, "guest_off_its_site_Å": 1.36, "largest_move_of_a_host_atom_Å": 1.43, "the_cell's_moment_μB": 1, "moment_on_the_guest_μB": 0.49, "highest_filled_orbital": {"eV": 0.89, "percent_on_the_guest": 47}, "lowest_empty_orbital": {"eV": 2.41, "percent_on_the_guest": 62}}, "+2": {"nearest_atoms_Å": {"O": [1.91], "Ge": [2.38]}, "guest_off_its_site_Å": 1.32, "largest_move_of_a_host_atom_Å": 1.32, "the_cell's_moment_μB": 0, "highest_filled_orbital": {"eV": 1.47, "percent_on_the_guest": 58}, "lowest_empty_orbital": {"eV": 3.68, "percent_on_the_guest": 40}}, "+1": {"nearest_atoms_Å": {"Ge": [2.36, 2.37], "O": [2.88, 2.9, 2.93]}, "guest_off_its_site_Å": 0.72, "largest_move_of_a_host_atom_Å": 0.34, "the_cell's_moment_μB": 1, "moment_on_the_guest_μB": 0.51, "highest_filled_orbital": {"eV": 0.3, "percent_on_the_guest": 26}, "lowest_empty_orbital": {"percent_on_the_guest": 66}}, "0": {"nearest_atoms_Å": {"Ge": [2.26, 2.28]}, "guest_off_its_site_Å": 0.7, "largest_move_of_a_host_atom_Å": 0.43, "the_cell's_moment_μB": 0, "highest_filled_orbital": {"eV": 1.62, "percent_on_the_guest": 65}, "lowest_empty_orbital": {"eV": 4.58, "percent_on_the_guest": 2}}}}, "HSE06": {"moments_and_shares": "Hirshfeld's and Voronoi's, in our DFT code", "by_charge": {"+4": {"nearest_atoms_Å": {"O": [1.94]}, "guest_off_its_site_Å": 2.34, "largest_move_of_a_host_atom_Å": 1.43, "the_cell's_moment_μB": 0, "highest_filled_orbital": {"eV": 2.79, "percent_on_the_guest": 67}, "lowest_empty_orbital": {"eV": 5.75, "percent_on_the_guest": 3}}, "+2": {"nearest_atoms_Å": {"O": [1.9], "Ge": [2.36]}, "guest_off_its_site_Å": 1.23, "largest_move_of_a_host_atom_Å": 1.37, "the_cell's_moment_μB": 0, "highest_filled_orbital": {"eV": 1.8, "percent_on_the_guest": 65}, "lowest_empty_orbital": {"eV": 5.13, "percent_on_the_guest": 41}}, "+1": {"nearest_atoms_Å": {"Ge": [2.35, 2.37], "O": [2.92, 2.93]}, "guest_off_its_site_Å": 0.71, "largest_move_of_a_host_atom_Å": 0.36, "the_cell's_moment_μB": 1, "moment_on_the_guest_μB": 0.76, "highest_filled_orbital": {"eV": 0.51, "percent_on_the_guest": 37}, "lowest_empty_orbital": {"eV": 2.89, "percent_on_the_guest": 70}}, "0": {"nearest_atoms_Å": {"Ge": [2.26, 2.27]}, "guest_off_its_site_Å": 0.73, "largest_move_of_a_host_atom_Å": 0.43, "the_cell's_moment_μB": 0, "highest_filled_orbital": {"eV": 2.0, "percent_on_the_guest": 68}, "lowest_empty_orbital": {"eV": 6.14, "percent_on_the_guest": 2}}}}, "DD-RSH-CAM": {"moments_and_shares": "Hirshfeld's and Voronoi's, in our DFT code", "nearest_atoms_of_the_replaced_atom_Å": {"Ge": [1.71, 1.72]}, "by_charge": {"+4": {"nearest_atoms_Å": {"O": [1.91]}, "guest_off_its_site_Å": 2.36, "largest_move_of_a_host_atom_Å": 1.49, "the_cell's_moment_μB": 0, "highest_filled_orbital": {"eV": 3.41, "percent_on_the_guest": 70}, "lowest_empty_orbital": {"eV": 8.52, "percent_on_the_guest": 6}}, "+2": {"nearest_atoms_Å": {"O": [1.86], "Ge": [2.36]}, "guest_off_its_site_Å": 1.26, "largest_move_of_a_host_atom_Å": 1.43, "the_cell's_moment_μB": 0, "highest_filled_orbital": {"eV": 2.42, "percent_on_the_guest": 71}, "lowest_empty_orbital": {"eV": 7.78, "percent_on_the_guest": 42}}, "+1": {"nearest_atoms_Å": {"Ge": [2.34, 2.38]}, "guest_off_its_site_Å": 0.7, "largest_move_of_a_host_atom_Å": 0.39, "the_cell's_moment_μB": 1, "moment_on_the_guest_μB": 0.81, "highest_filled_orbital": {"eV": 0.96, "percent_on_the_guest": 48}, "lowest_empty_orbital": {"eV": 5.35, "percent_on_the_guest": 73}}, "0": {"nearest_atoms_Å": {"Ge": [2.24, 2.27]}, "guest_off_its_site_Å": 0.73, "largest_move_of_a_host_atom_Å": 0.45, "the_cell's_moment_μB": 0, "highest_filled_orbital": {"eV": 2.67, "percent_on_the_guest": 72}, "lowest_empty_orbital": {"eV": 8.96, "percent_on_the_guest": 2}}}}}, "structure": {"host": {"relaxed_in": "r²SCAN", "relaxed_by": "our DFT code", "cell": {"a": 4.988, "c": 5.674}, "sites": [["Ge", "3a", 0.4511, 0, "1/3"], ["O", "6c", 0.093, 0.6968, 0.4232]], "starting_structure": "a measured one from the Crystallography Open Database"}, "defect_in_r²SCAN": {"supercell_vectors_Å": [[-4.988, -8.639, 0.0], [-9.975, 0.0, 0.0], [0.0, 0.0, -11.349]], "the_16_nearest_atoms_from_the_guest_by_charge_Å": {"+4": [["O", -0.81, 0.22, 1.58], ["O", -1.43, -0.98, -0.92], ["O", 2.09, 1.21, -0.36], ["O", 1.0, -1.87, -1.99], ["Ge", -0.64, 1.93, 2.15], ["Ge", -0.57, -2.5, -1.48], ["O", -0.9, 2.95, 0.73], ["O", -3.01, 1.16, -0.37], ["Ge", -3.2, -0.56, -0.56], ["O", 1.02, 1.91, 2.7], ["Ge", 1.97, 2.46, -1.65], ["O", -0.81, -3.47, -0.04], ["O", 1.19, 1.73, -3.04], ["O", -1.28, 2.74, -2.17], ["Ge", 3.69, 0.88, 0.3], ["O", -3.64, -1.32, 0.91]], "+3": [["O", 1.51, 0.82, -0.19], ["Ge", -0.08, 0.09, -2.46], ["O", -1.17, 2.3, 0.92], ["O", -1.28, -1.49, 1.91], ["O", -0.65, 1.73, -2.33], ["O", 1.26, -2.43, 1.28], ["O", 1.36, 0.09, 2.73], ["Ge", 2.09, 2.42, 0.46], ["Ge", -0.4, -2.94, 1.46], ["O", 1.56, 0.06, -3.08], ["O", -3.39, 0.82, -0.01], ["Ge", 2.18, -1.46, 2.48], ["O", 2.06, -2.44, -1.9], ["Ge", -2.86, 2.45, 0.41], ["Ge", -0.38, 2.99, 2.36], ["O", 1.31, 3.12, 1.86]], "+2": [["O", -0.93, 0.28, -1.65], ["Ge", 0.97, 2.16, 0.3], ["O", 2.58, -0.75, 0.15], ["O", -0.76, -2.65, -0.83], ["Ge", 2.67, 0.28, -1.3], ["Ge", -2.76, 0.03, -1.28], ["O", -2.9, -1.09, 0.07], ["Ge", -1.85, -2.44, 0.54], ["O", -0.87, -2.21, 2.02], ["O", 2.28, 1.97, -0.91], ["O", 1.71, -0.41, -2.65], ["Ge", 0.07, -0.22, -3.21], ["O", -0.18, 3.41, -0.11], ["O", 1.62, 2.3, 1.94], ["O", 1.38, -0.78, 3.09], ["Ge", -0.29, -1.23, 3.32]], "+1": [["Ge", 1.85, 1.32, -0.63], ["Ge", 0.82, -1.57, 1.58], ["O", -2.3, 1.51, 0.84], ["O", -1.84, -2.0, -1.02], ["O", -0.02, -0.69, -2.85], ["O", 0.81, 2.67, -1.05], ["O", -2.31, 0.65, -1.92], ["O", 0.03, -0.82, 2.97], ["Ge", -1.73, -0.94, -2.45], ["O", 0.23, -3.07, 0.88], ["O", 2.79, 1.42, 0.86], ["O", 0.01, 2.73, 1.83], ["O", -2.44, -1.48, 1.83], ["Ge", -0.78, -3.35, -0.56], ["O", 2.76, 0.79, -2.02], ["Ge", -3.33, 1.09, -0.54]], "0": [["Ge", 1.78, 1.25, -0.61], ["Ge", 0.8, -1.49, 1.52], ["O", 0.83, 2.68, -1.05], ["O", -0.03, -0.65, -2.94], ["O", -2.43, 1.57, 0.88], ["O", -1.95, -2.07, -1.11], ["O", -2.32, 0.68, -1.93], ["Ge", -1.7, -0.9, -2.43], ["O", 0.06, -0.92, 3.03], ["O", 0.2, -3.05, 0.9], ["O", 2.81, 1.43, 0.82], ["O", -0.01, 2.79, 1.82], ["O", -2.44, -1.46, 1.81], ["Ge", -0.78, -3.28, -0.56], ["O", 2.75, 0.81, -2.02], ["O", 2.52, -1.63, 1.87]]}}}, "notes": {"on all the methods": ["Charges from +4 to −2 were calculated, in a supercell of 72 atoms whose images lie 10.0 Å apart. There, at one mean-value k-point, away from Γ, VASP relaxed 124 defect structures with PBEsol, and then, with r²SCAN, the best at each charge that the defect held. A relaxation stops, often at its first step in the second functional, once it is predicted to gain under 4 meV more in the first or 8 meV in the second (16 after its first step), and that gain is counted. One that runs out of steps may have up to 50 meV left. The size correction (after Kumagai and Oba) uses a static permittivity of 5.9 to 6.0 by axis. Of the structures in PBEsol, 52 began from random distortions, at charges of +4, +3, +2, +1 and 0, and one of these came to no usable end. Where PBEsol left other forms near the best there, the lowest few were relaxed in r²SCAN too. Last, ten in PBEsol began from the best structure of a nearby charge. That stage found no clearly lower state that is counted. Since the first supercell's size can decide between close structures, five more of them, at charges of +4, +3 and +2, were relaxed in r²SCAN in a larger one too. For the charge +4 such a structure lies 0.13 eV (2% of HSE06's gap) below the earlier choice there, and 0.36 eV above it in the first supercell. It takes that one's place in both cells. Unless it was supplied later, a structure that was replaced didn't go on to the hybrids, in which it could be the lower. After all that, one more structure was supplied, since earlier runs suggested a lower state or a further stable charge. At +4 there was one that this study's own search had found and set aside, since atoms that it pushes outwards end in the far half of the first supercell. That one was relaxed in r²SCAN in the first supercell and, if it was sound there, in the larger one, which decides. That lowered r²SCAN's own state by 0.23 eV at +4. A form that had been set aside was also relaxed in PBEsol at any nearby charges that the defect held, and was supplied there only if it then seemed likely to win. At +4 one Ge that has left its site ends 5.1 Å from the defect's centre in the first supercell. Such a form may be two defects that would part further in a crystal, and the size correction takes its charge as one point, so its energy is less sure than usual.", "At a charge of +4 it has moved so far that it is really an interstitial beside a vacancy.", "An electron that might trap itself beside it wasn't sought.", "Only the nearest neighbours are listed, so longer bonds may be left out.", "Every value leaves out spin–orbit coupling, which in r²SCAN hardly changes the host's gap.", "The host was relaxed with its symmetry kept. On a coarser k-mesh that both codes took, VASP's gap with the supercell's PAW files differs from our DFT code's in HSE06 by −0.032 eV (−0.6%), and in DD-RSH-CAM by −0.039 eV (−0.5%).", "DD-RSH-CAM's share of exact exchange comes from the electronic permittivity in r²SCAN, and wasn't made self-consistent. Fitted to the screening in the random-phase approximation on r²SCAN's bands, its inverse range is 1.37 Å⁻¹.", "The search can still miss a lower structure. In 91 settled defects of a random sample, twelve further random starting structures at each charge that they held lowered the least energy at some Fermi level by over 0.1 eV in 11, in r²SCAN's first supercell. The median of those falls was 0.4 eV (17% of the gap), and the largest 1.9 eV. Counting unstable charges too, 27 of 424 states fell by over 0.1 eV. This record's values include no such further random structures.", "To scale any error here, 0.1 eV is 1.8% of this crystal's gap in HSE06. The tests and other runs of ours that the methods' notes cite mostly used earlier builds of the programs."], "on r²SCAN": ["Aligned by the mean electrostatic potential, HSE06's valence-band top lies 0.88 eV below r²SCAN's, and its conduction-band bottom 0.37 eV above r²SCAN's, whose gap is 4.24 eV with the supercell's settings. Unless it is said below, a deep level stays put while those edges move, so its depth changes by that edge's shift.", "With r²SCAN, VASP also relaxed the states that are stable or nearly so in a larger supercell, of 162 atoms whose images lie 14.3 Å apart, and corrected them likewise. That changed their energies by +0.82 eV at +4, +0.50 eV at +3, +0.16 eV at +2, −0.04 eV at +1 and −0.08 eV at 0. The results include those changes, while the structures and the relaxation that follows a capture are the first cell's. Any other charge takes the change of the nearest one that was repeated, or of that one's earlier structure where the larger cell chose another. Counting from the valence-band top, and with the structures that the larger cell chose, the first cell alone gave (+4/+3) at 1.58 eV; (+3/+1) at 1.66 eV; (+1/0) at 2.21 eV. A still larger cell might move (+4/+3), (+3/+2) and (+2/+1) by up to as much again, either way.", "At a charge of 0, it has 2 Ge at 2.27 Å, where O had 2 Ge at 1.75 Å, and lies 0.7 Å off the site. At a charge of +1, with one unpaired electron and 67% of the atoms' spin on one Se, it has 2 Ge at 2.37 Å, where O had 2 Ge at 1.75 Å, and lies 0.7 Å off the site. At a charge of +2, it has 1 O at 1.91 Å, where O had 2 Ge at 1.75 Å (of which 2 Ge are now 2.38 to 3.56 Å away), and lies 1.3 Å off the site, and one Ge atom has moved 1.3 Å away from the defect's site.", "At a charge of +1 the defect can capture an electron from the conduction-band bottom, which frees 3.32 eV. The atoms then move, by 2.1 amu^½ Å in mass-weighted distance, and give 0.86 eV to phonons, so the emission peaks at 2.46 eV. Of that relaxation, 0.32 eV is the correction for the cell's size, mostly for the ions' polarisation beyond it. The motion and its forces are only those within the cell. By the forces that set off that motion, the phonons' mean energy is 58 meV, and so the Huang–Rhys factor is 15. That makes the band 0.53 eV wide at half its height in the cold, and 0.59 eV at 300 K. The two states' parabolas cross 1.8 eV up, which is the classical barrier to capture without light. Any error in HSE06's gap passes into these energies. Stiff modes rule the phonons' mean energy, so the Huang–Rhys factor is a lower bound. In our tests of an earlier version of this method in GaN, emission peaks were 0.15 to 0.9 eV too low, or 4 to 26% of its gap.", "The study stops at a charge of +4, though the defect may have more electrons to lose. So a level may be missing, and the formation energy too high where the Fermi level is low. Runs beyond it were made, but some didn't settle or moved atoms too far out for this cell.", "O₂ is taken as no richer than at 1000 K and 1 bar, and all else is at 0 K. With the Fermi level less than 1.26 eV above the valence-band top its energy is below zero, so it would form until it had pushed the Fermi level back.", "The size correction reaches 3.9 eV in the first supercell, so the energy at a charge of +4 and +3 is less sure. The charges +3 and +2 are stable by 0.04 eV at most, which is within this method's error, so they may not all be stable. HSE06 often makes so wide a gap too narrow, by a few tenths of an eV or, in the widest, by over 2 eV, so levels may lie further from one edge or both than is given, and one just inside the true gap may be missed. The edges' error also passes into the formation energies of charged states, and of those with a shallow or localised carrier.", "The chemical potentials rest on energies at 0 K in r²SCAN, by our DFT code, of the elements, the host and any competing phases, each relaxed within its symmetry and searched for lower magnetic states in small cells. Those phases were picked from lists of known and predicted crystals by earlier calculations and learned potentials' estimates, so one may have been missed. Unmeasured cells that seem to be only the host with a little of the guest weren't counted.", "The formation energy depends only on the difference between the two chemical potentials, and other pairs may give the same."], "on HSE06": ["Our DFT code then relaxed the perfect cell and six of the defect's structures in HSE06, on the same lattice. The perfect cell's atoms moved by up to 0.06 Å, which gained 0.86 eV, and the defect's structures were given the same moves beforehand. The valence-band top and the gap of 5.58 eV are HSE06's by our DFT code for the crystal's own cell, whose atoms were relaxed likewise, but on a k-mesh and with its symmetry kept. That widened the gap by 0.10 eV.", "At each structure's end our DFT code searched for a lower electronic state, with the net spin free. The atoms were held in that search, so it can miss a state that is lower only once they have moved. For the states that count it found none more than 0.03 eV lower.", "Last, this hybrid relaxed the defect straight from each supplied structure. At +4 that gave the state that counts, whose gain on relaxing is from there.", "With r²SCAN, VASP also relaxed the states that are stable or nearly so in a larger supercell, of 162 atoms whose images lie 14.3 Å apart, and corrected them likewise. That changed their energies by +0.82 eV at +4, +0.50 eV at +3, +0.16 eV at +2, −0.04 eV at +1 and −0.08 eV at 0. HSE06 wasn't run in that cell, and its energies at those charges are given the same changes. A still larger cell might move a level by up to as much again, either way. Any other charge takes the change of the nearest one that was repeated, or of that one's earlier structure where the larger cell chose another.", "As the Fermi level rises through the gap, the defect's charge goes from +4 to +2, then +1, then 0. (+4/+2) lies 1.36 eV above the valence-band top and 4.23 eV below the conduction-band bottom. It takes more than one electron at once (negative U), and there the charge +3 lies 0.17 eV higher. (+2/+1) lies 1.56 eV above the valence-band top and 4.02 eV below the conduction-band bottom. (+1/0) lies 2.09 eV above the valence-band top and 3.50 eV below the conduction-band bottom. No negative state was found to be stable in the gap.", "Counting from the valence-band top, the study from r²SCAN's energies, in HSE06's gap of 5.49 eV on r²SCAN's structure, has (+4/+3) at 1.26 eV; (+3/+2) at 1.35 eV; (+2/+1) at 1.42 eV; (+1/0) at 2.16 eV.", "At a charge of 0, it has 2 Ge at 2.26 Å, where O had 2 Ge at 1.72 Å, and lies 0.7 Å off the site. At a charge of +1, with one unpaired electron and 75% of the atoms' spin on one Se, it has 2 Ge at 2.36 Å, where O had 2 Ge at 1.72 Å, and lies 0.7 Å off the site. At a charge of +2, it has 1 O at 1.90 Å, where O had 2 Ge at 1.72 Å (of which 2 Ge are now 2.36 to 3.56 Å away), and lies 1.2 Å off the site, and one Ge atom has moved 1.4 Å away from the defect's site.", "The defect's own relaxation in HSE06 gained 0.83 eV at +4, 0.16 eV at +3, 0.21 eV at +2, 0.03 eV at +1 and 0.03 eV at 0.", "At a charge of +1 the defect can capture an electron from the conduction-band bottom, which frees 3.50 eV. The atoms then move, by 2.2 amu^½ Å in mass-weighted distance, and give 0.92 eV to phonons, so the emission peaks at 2.58 eV. Of that relaxation, 0.33 eV is the correction for the cell's size, mostly for the ions' polarisation beyond it. The motion and its forces are only those within the cell. By the forces that set off that motion, the phonons' mean energy is 61 meV, and so the Huang–Rhys factor is 15. That makes the band 0.56 eV wide at half its height in the cold, and 0.61 eV at 300 K. The two states' parabolas cross 1.8 eV up, which is the classical barrier to capture without light. Any error in HSE06's gap passes into these energies. Stiff modes rule the phonons' mean energy, so the Huang–Rhys factor is a lower bound. This hybrid's light, as it's calculated here, wasn't checked against measurement.", "The study stops at a charge of +4, though the defect may have more electrons to lose. So a level may be missing where the Fermi level is low. Runs beyond it were made, but some didn't settle or moved atoms too far out for this cell.", "HSE06 often makes so wide a gap too narrow, by a few tenths of an eV or, in the widest, by over 2 eV, so levels may lie further from one edge or both than is given, and one just inside the true gap may be missed."], "on DD-RSH-CAM": ["Our DFT code then relaxed the perfect cell and six of the defect's structures in DD-RSH-CAM, on the same lattice. The perfect cell's atoms moved by up to 0.12 Å, which gained 3.44 eV, and the defect's structures were given the same moves beforehand. The valence-band top and the gap of 8.38 eV are DD-RSH-CAM's by our DFT code for the crystal's own cell, whose atoms were relaxed likewise, but on a k-mesh and with its symmetry kept. That widened the gap by 0.43 eV. DD-RSH-CAM's share of exact exchange falls from 100% at short range to 34% at long range, which is the inverse of the crystal's electronic permittivity, and is half way between at 0.3 Å.", "At each structure's end our DFT code searched for a lower electronic state, with the net spin free. The atoms were held in that search, so it can miss a state that is lower only once they have moved. For the states that count it found none more than 0.03 eV lower.", "Last, this hybrid relaxed the defect straight from each supplied structure. At +4 that gave the state that counts, whose gain on relaxing is from there.", "With r²SCAN, VASP also relaxed the states that are stable or nearly so in a larger supercell, of 162 atoms whose images lie 14.3 Å apart, and corrected them likewise. That changed their energies by +0.82 eV at +4, +0.50 eV at +3, +0.16 eV at +2, −0.04 eV at +1 and −0.08 eV at 0. DD-RSH-CAM wasn't run in that cell, and its energies at those charges are given the same changes. A still larger cell might move a level by up to as much again, either way. Any other charge takes the change of the nearest one that was repeated, or of that one's earlier structure where the larger cell chose another.", "As the Fermi level rises through the gap, the defect's charge goes from +4 to +2, then +1, then 0. (+4/+2) lies 3.03 eV above the valence-band top and 5.35 eV below the conduction-band bottom. It takes more than one electron at once (negative U), and there the charge +3 lies 0.29 eV higher. (+2/+1) lies 3.12 eV above the valence-band top and 5.25 eV below the conduction-band bottom. (+1/0) lies 3.65 eV above the valence-band top and 4.73 eV below the conduction-band bottom. No negative state was found to be stable in the gap.", "Counting from the valence-band top, the study from r²SCAN's energies, in HSE06's gap of 5.5 eV, has (+4/+3) at 1.26 eV; (+3/+2) at 1.35 eV; (+2/+1) at 1.42 eV; (+1/0) at 2.16 eV. That puts (+4/+3) 4.22 eV, (+3/+2) 4.13 eV, (+2/+1) 4.07 eV and (+1/0) 3.32 eV below HSE06's conduction-band bottom.", "At a charge of 0, it has 2 Ge at 2.24 to 2.27 Å, where O had 2 Ge at 1.70 Å, and lies 0.7 Å off the site. At a charge of +1, with one unpaired electron and 80% of the atoms' spin on one Se, it has 2 Ge at 2.34 to 2.38 Å, where O had 2 Ge at 1.70 Å, and lies 0.7 Å off the site. At a charge of +2, it has 1 O at 1.86 Å, where O had 2 Ge at 1.70 Å (of which 2 Ge are now 2.36 to 3.61 Å away), and lies 1.3 Å off the site, and one Ge atom has moved 1.4 Å away from the defect's site.", "The defect's own relaxation in DD-RSH-CAM gained 2.35 eV at +4, 0.65 eV at +3, 0.79 eV at +2, 0.09 eV at +1 and 0.09 eV at 0.", "At a charge of +1 the defect can capture an electron from the conduction-band bottom, which frees 4.73 eV. The atoms then move, by 2.2 amu^½ Å in mass-weighted distance, and give 1.03 eV to phonons, so the emission peaks at 3.70 eV. Of that relaxation, 0.35 eV is the correction for the cell's size, mostly for the ions' polarisation beyond it. The motion and its forces are only those within the cell. By the forces that set off that motion, the phonons' mean energy is 64 meV, and so the Huang–Rhys factor is 16. That makes the band 0.60 eV wide at half its height in the cold, and 0.66 eV at 300 K. The two states' parabolas cross 3.3 eV up, which is the classical barrier to capture without light. Any error in DD-RSH-CAM's gap passes into these energies. Stiff modes rule the phonons' mean energy, so the Huang–Rhys factor is a lower bound. This hybrid's light, as it's calculated here, wasn't checked against measurement.", "At a charge of +4 even the tetrahedra far from the defect turn, though they keep their bonds, so the energy there depends more than usual on the cell's size. The study stops at a charge of +4, though the defect may have more electrons to lose. So a level may be missing where the Fermi level is low. Runs beyond it were made, but some didn't settle or moved atoms too far out for this cell.", "In our tests on oxides of Zn, Cd or main-group metals, DD-RSH-CAM's gap was usually wider than the measured one, in nine of them by 0.7 eV on average. So this gap may be too wide, and levels may lie nearer one edge or both than is given."]}, "run_times": ["HSE06 single point, with a search for lower states, in our DFT code, 2 runs (72 atoms): 160 to 205 s each on 8 vCPUs (AMD EPYC, Intel Xeon).", "HSE06 relaxation, with a search for lower states, in our DFT code, 8 runs (72 atoms): 194 to 2,125 s each on 8 vCPUs (AMD EPYC, Intel Xeon).", "HSE06 band edges of the host in our DFT code (9 atoms): 13 s on 16 vCPUs (AMD EPYC).", "HSE06 relaxation of the host's own cell in our DFT code (9 atoms): 27 s on 8 vCPUs (AMD EPYC).", "HSE06 band edges of the host in our DFT code (9 atoms): 71 s on 8 vCPUs (Intel Xeon).", "DD-RSH-CAM single point, with a search for lower states, in our DFT code, 2 runs (72 atoms): 342 to 363 s each on 8 vCPUs (AMD EPYC, Intel Xeon).", "DD-RSH-CAM relaxation, with a search for lower states, in our DFT code, 8 runs (72 atoms): 320 to 2,124 s each on 8 vCPUs (AMD EPYC, Intel Xeon).", "DD-RSH-CAM band edges of the host in our DFT code (9 atoms): 24 s on 16 vCPUs (AMD EPYC).", "DD-RSH-CAM relaxation of the host's own cell in our DFT code (9 atoms): 123 s on 8 vCPUs (Intel Xeon).", "DD-RSH-CAM band edges of the host in our DFT code (9 atoms): 52 s on 8 vCPUs (Intel Xeon).", "HSE06 single point of a reference in our DFT code, 2 runs (2 to 3 atoms): 10 to 26 s each on 8 vCPUs (AMD EPYC).", "r²SCAN single point, with a search for lower states, in our DFT code, 6 runs (72 atoms): 35 to 126 s each on 8 vCPUs (AMD EPYC, Intel Xeon).", "r²SCAN single point of a reference in our DFT code, 2 runs (2 to 3 atoms): 4 to 9 s each on 8 vCPUs (AMD EPYC).", "G₀W₀ of the host in our DFT code (9 atoms): 6 s on 16 vCPUs (AMD EPYC).", "G₀W₀ of a doped supercell in our DFT code, 2 runs (72 atoms): 66 to 305 s each on 16 vCPUs (AMD EPYC, Intel Xeon)."]}